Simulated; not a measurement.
{"formula": "Na2Tl3GaBr6", "space_group": "C2/m", "property": "Bader charges", "method": {"name": "r²SCAN+rVV10, with Bader's analysis of the density", "program": "our DFT code", "known_error": "In our tests on over 100 crystals, our DFT code's and VASP's mean charges of an element differed by 0.01 e in the median, and by about 0.3 e at most, in perchlorates, where our DFT code's match a calculation with all the electrons."}, "notes": ["Sites are numbered by element in the order of the structure's list, and are given only where an element's atoms differ by 0.05 e or more.", "A Bader charge is not an oxidation state: in a salt it's usually smaller, and in an alloy it also counts how the atoms share the space.", "Our own script averages the atoms' charges, and gives any maximum of the density on a bond between two like atoms of a non-metal or metalloid to those atoms.", "The values leave out spin–orbit coupling.", "The remaining notes are on the crystal's structure and ground state.", "Without spin–orbit coupling, the gap in r²SCAN+rVV10 of a halide of Tl or Pb is typically about 10% too narrow.", "With spin–orbit coupling a gap in r²SCAN+rVV10 is usually too narrow, so it needn't be nearer the real one than the gap without."], "structure": {"cell": {"a": 19.602, "b": 4.376, "c": 9.07, "beta": 105.43}, "sites": [["Na", "4i", 0.3302, 0, 0.1645], ["Tl", "2a", 0, 0, 0], ["Tl", "4i", 0.3363, 0, 0.6707], ["Ga", "2c", 0, 0, 0.5], ["Br", "4i", 0.1664, 0, 0.6061], ["Br", "4i", 0.174, 0, 0.064], ["Br", "4i", 0.4867, 0, 0.2563]], "relaxed_in": "r²SCAN+rVV10", "starting_structure": "a calculated one from the Alexandria database"}, "values": {"mean_charges_e": {"Na": 0.88, "Tl": 0.66, "Ga": 0.66, "Br": -0.73}, "charges_of_unlike_sites_e": {"Br1": -0.73, "Br2": -0.77, "Br3": -0.7}, "mean_basin_volumes_Å3": {"Na": 9.8, "Tl": 32.1, "Ga": 23.9, "Br": 39.2}}, "ground_state": {"method": "r²SCAN+rVV10", "program": "our DFT code", "energy_above_hull_meV_per_atom": 65, "magnetic_order": "none"}, "run_times": {"this_property": ["Our DFT code, r²SCAN+rVV10 single point with Bader charges (12 atoms, 108 k-points): 16 s on 16 vCPUs (Intel Xeon)."]}}